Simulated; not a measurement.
{"formula": "AgAuO2", "space_group": "P2_1/c", "property": "point defect", "of": {"defect": "interstitial O"}, "method": {"name": "HSE06 supercell at one k-point, with the atoms held where r²SCAN left them after a search in PBEsol, and corrected for its size", "program": "VASP 6.6.1, with our DFT code for the band gap and the permittivities, and pydefect 0.10.1 for the correction"}, "notes": ["Charges from 0 to −2 were calculated, in a supercell of 64 atoms whose images lie 10.3 Å apart. There, at one mean-value k-point, away from Γ, VASP relaxed eleven defect structures with PBEsol, and then, with r²SCAN, the best at each charge that the defect held. A relaxation stops, often at its first step in the second functional, once it is predicted to gain under 4 meV more in the first or 8 meV in the second, and that gain is counted. One that runs out of steps may have up to 50 meV left. The size correction (after Kumagai and Oba) uses a static permittivity of 8.6 to 17.8 by axis.", "Only its likeliest places were calculated, so a lower one may have been missed. Only the nearest neighbours are listed, so longer bonds may be left out.", "The remaining notes are on the crystal's structure and ground state.", "r²SCAN puts Cu's and Ag's filled d levels too high, so such a compound's gap is typically 0.8 to 1.5 eV too narrow, and can close."], "caution": "Some of these results are doubtful; see the notes after them.", "values": {"host_band_gap_eV": 1.81, "stable_charges": [0], "further_charges_may_be_stable": true, "transition_levels": []}, "structure": {"cell": {"a": 5.663, "b": 3.852, "c": 5.478, "beta": 104.6}, "sites": [["Ag", "2a", 0, 0, 0], ["Au", "2d", 0.5, 0, 0.5], ["O", "4e", 0.3021, 0.2062, 0.7202]], "relaxed_in": "r²SCAN", "starting_structure": "a calculated one from the Materials Project"}, "ground_state": {"method": "r²SCAN", "program": "our DFT code", "energy_above_hull_meV_per_atom": 0, "magnetic_order": "none"}, "notes_on_the_results": {"notes": ["VASP then ran HSE06 on three of the defect's structures and on the perfect cell, with the atoms held. Those are the states that were stable in r²SCAN or might become so, and the hybrid hasn't tested any other charge. The valence-band top is the perfect cell's highest level, moved by r²SCAN's step from its k-point to the true top, and the gap of 1.8 eV is HSE06's by our DFT code. These values leave out spin–orbit coupling, which widens the ground state's gap by 0.03 eV.", "The defect is neutral at every Fermi level, with no level found in the gap. No positive state was found to be stable in the gap. No negative state was found to be stable in the gap.", "Counting from the valence-band top, the study from r²SCAN's energies, in the same gap, has no level in the gap.", "At a charge of 0, it has 1 O at 1.43 Å, and one Ag atom has moved 0.9 Å off its site.", "At a charge of 0, HSE06 leaves a force of 0.9 eV/Å, net of any in the perfect cell, on an atom, so that state might gain up to some tenths of an eV by relaxing.", "No run was made at a positive charge, since the search stops where PBEsol shows no level of the defect's own for more holes, so such a state isn't ruled out.", "The remaining notes are on the crystal's structure and ground state.", "Only estimates put some other structures of this formula higher, so one may still be lower. They rest partly on a stored DFT result in VASP's r²SCAN, shifted by a fit to the scale of our DFT code's r²SCAN, and partly on a structure that a learned potential relaxed, and DFT didn't."], "on_the_method": {"known_error": "This sort of defect wasn't checked systematically, but donors' levels deeper than 0.1 eV were 0.3 eV from measured ones on average, and anion vacancies' 0.5 eV."}}, "run_times": {"this_property": ["Our DFT code, r²SCAN single point (8 atoms, 90 k-points): 6 s on 4 vCPUs (AMD EPYC).", "Our DFT code, HSE06 single point with band energies (8 atoms, 147 k-points, bands at 3 k-points): 68 s on 16 vCPUs (AMD EPYC).", "Our DFT code, r²SCAN single point with band energies (8 atoms, 160 k-points, bands at 4 k-points): 8 s on 4 vCPUs (AMD EPYC).", "Our DFT code, r²SCAN DFPT Γ-point phonons, permittivity and Born charges with their ground state (8 atoms, 210 k-points, further k-points of its own for the field's response): 49 s on 16 vCPUs (AMD EPYC).", "pydefect, finite-size charge corrections, 9 runs: 2 to 3 s each on 4 vCPUs (AMD EPYC), summing to 23 s.", "Its runs, timed or not, include those on the perfect crystal, and the semilocal search for the defect's structures."]}}